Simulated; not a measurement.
{"material": "amorphous Si₀.₈La₀.₂O₁.₁₆N₀.₅ on Si", "family": "amorphous insulators on silicon, germanium and other cubic channels", "design": {"channel": "Si", "host": "Si", "guest": "La", "share": 0.2, "nitrogen": 0.3}, "what": "one periodic stack of amorphous Si₀.₈La₀.₂O₁.₁₆N₀.₅ and Si(001), with two interfaces", "formula": "La10N28O67Si127", "method": "A stack is periodic, with two abrupt interfaces on Si(001), and has no native oxide, interlayer, hydrogen or fixed charge. The insulator has just enough extra anions to take the electrons of the faces' cut bonds. The insulator was melted and quenched between the faces by the learned potential PET-MAD, with every mass set to 25 u, under restraints that keep the channel whole, its back bonds free of anions, the anions apart and the film unpolarised. Then r²SCAN relaxed it for up to about eight steps at one k-point, with the channel's inner planes held, and lined up the two sides by the potentials at their atoms. The insulator's edges are medians over 6 cells of the glass alone, which PET-MAD quenched and r²SCAN relaxed. They are from PBE0 with 1/ε∞ of exact exchange, in one snapshot of PET-MAD's zero-point and 300 K vibrations. The channel's edges are HSE06's at r²SCAN's lattice, with the valence edge raised as spin–orbit coupling raises r²SCAN's. The code is our DFT code, but for the channel's lattice and spin–orbit shift and the glass's ε∞, which are VASP's.", "check_against_measurements": {"summary": "This method failed its check, against internal photoemission from one group on 12 channels and photoemission from seven groups on silicon. Between channels, a change in the insulator's conduction edge over the channel's valence edge was 0.68 eV off (root mean square), where 0.5 was allowed and predicting no change gives 0.70. A change of insulator was 0.69 eV off for electrons, against 0.64, and 0.87 for holes, against 0.92. Without silica, both were about twice as far off as predicting no change. Against internal photoemission, the conduction edges of insulators other than silica lay 0.5 eV too low on silicon, on average, and 0.5 eV too high on germanium. Barriers for holes were 0.7 eV too high on average, and Al₂O₃'s and HfO₂'s on silicon 0.9 to 2.3 eV too high. Nine of the alloy channels weren't compared, SiGe among them. The channel's gap, which the barrier for electrons subtracts, is unchecked, as are the density, the permittivity and the bonds.", "properties": {}}, "caveats": ["The potential feels no long-range field, and it sets where the ions near the interface end up, and so the interface's dipole. Melting eight pairs again in r²SCAN moved their mean barriers by up to 0.7 eV, and the standard errors leave that out.", "A stack has a gap if r²SCAN gives it over 0.3 eV at its one k-point. The others are averaged in, and the mean is unsound if they are the majority.", "By our own rule, a cell is partly crystallised if its cations' strongest Bragg peak is over half a perfect crystal's. Glassy ones have 0.15 to 0.4 of it, and some lie between.", "The hybrid's gaps of these glasses can miss those of real films by about 2 eV either way. Silica's is 9.9 eV against a measured 8.9 (Afanas'ev and Stesmans, 2000)."], "against_photoemission": "This very pair wasn't compared. In the check's Si₀.₅₇Hf₀.₄₃O₁.₂₆N₀.₄₉ on Si, the insulator's conduction edge over the channel's valence edge is 0.38 eV above one group's measured value, and the barrier for holes is 0.60 eV above one group's measured value. Nitrogen moves the valence edge, and this design may miss by another amount.", "this_stack": {"electron_barrier_ev": 1.567, "hole_barrier_ev": 3.397, "r2scan_gap_at_one_k_point_ev": 0.644}, "mean_of_all_stacks": {"electron_barrier_ev": 1.963, "hole_barrier_ev": 2.996, "percent_with_a_gap": 70.0}, "partly_crystallised": false, "strongest_bragg_peak_of_the_cations": 0.168, "mean_atom_of_the_channel_faces": {"bonds_to_insulator_anions": 1.938, "bonds_to_insulator_cations": 0.0, "bonds_along_the_face": 0.0, "share_with_under_four_bonds": 0.062}, "largest_force_left_ev_angstrom": 0.091, "quench_ps": 13.8, "structure_from_learned_potential": {"lattice_angstrom": [[10.88, 0.0, 0.0], [0.0, 10.88, 0.0], [0.0, 0.0, 31.852]], "sites_fractional": [["Si", 0.9683, 0.9632, 0.4307], ["Si", 0.2707, 0.2627, 0.425], ["Si", 0.0192, 0.5178, 0.412], ["Si", 0.2164, 0.7216, 0.4241], ["Si", 0.5187, 0.0221, 0.4283], ["Si", 0.7349, 0.2197, 0.4218], ["Si", 0.4821, 0.4641, 0.4281], ["Si", 0.751, 0.7424, 0.4374], ["Si", 0.1283, 0.363, 0.3811], ["Si", 0.375, 0.1193, 0.3836], ["Si", 0.1157, 0.8708, 0.3847], ["Si", 0.3748, 0.6171, 0.3878], ["Si", 0.6218, 0.3643, 0.3828], ["Si", 0.8716, 0.1045, 0.3832], ["Si", 0.622, 0.8644, 0.3905], ["Si", 0.8543, 0.6213, 0.3847], ["Si", 0.9936, 0.2404, 0.342], ["Si", 0.2453, 0.9956, 0.3425], ["Si", 0.9925, 0.7453, 0.3419], ["Si", 0.2509, 0.5001, 0.3412], ["Si", 0.4956, 0.2451, 0.3402], ["Si", 0.7421, 0.9869, 0.3419], ["Si", 0.4971, 0.7467, 0.3445], ["Si", 0.7426, 0.4926, 0.341], ["Si", 0.125, 0.125, 0.2989], ["Si", 0.375, 0.375, 0.2989], ["Si", 0.125, 0.625, 0.2989], ["Si", 0.375, 0.875, 0.2989], ["Si", 0.625, 0.125, 0.2989], ["Si", 0.875, 0.375, 0.2989], ["Si", 0.625, 0.625, 0.2989], ["Si", 0.875, 0.875, 0.2989], ["Si", 0.0, 0.0, 0.2562], ["Si", 0.25, 0.25, 0.2562], ["Si", 0.0, 0.5, 0.2562], ["Si", 0.25, 0.75, 0.2562], ["Si", 0.5, 0.0, 0.2562], ["Si", 0.75, 0.25, 0.2562], ["Si", 0.5, 0.5, 0.2562], ["Si", 0.75, 0.75, 0.2562], ["Si", 0.125, 0.375, 0.2135], ["Si", 0.375, 0.125, 0.2135], ["Si", 0.125, 0.875, 0.2135], ["Si", 0.375, 0.625, 0.2135], ["Si", 0.625, 0.375, 0.2135], ["Si", 0.875, 0.125, 0.2135], ["Si", 0.625, 0.875, 0.2135], ["Si", 0.875, 0.625, 0.2135], ["Si", 0.0, 0.25, 0.1708], ["Si", 0.25, 0.0, 0.1708], ["Si", 0.0, 0.75, 0.1708], ["Si", 0.25, 0.5, 0.1708], ["Si", 0.5, 0.25, 0.1708], ["Si", 0.75, 0.0, 0.1708], ["Si", 0.5, 0.75, 0.1708], ["Si", 0.75, 0.5, 0.1708], ["Si", 0.125, 0.125, 0.1281], ["Si", 0.375, 0.375, 0.1281], ["Si", 0.125, 0.625, 0.1281], ["Si", 0.375, 0.875, 0.1281], ["Si", 0.625, 0.125, 0.1281], ["Si", 0.875, 0.375, 0.1281], ["Si", 0.625, 0.625, 0.1281], ["Si", 0.875, 0.875, 0.1281], ["Si", 0.0004, 0.0049, 0.0878], ["Si", 0.262, 0.2448, 0.085], ["Si", 0.0003, 0.5035, 0.0854], ["Si", 0.2542, 0.7512, 0.0823], ["Si", 0.5037, 0.9991, 0.0823], ["Si", 0.749, 0.2546, 0.0836], ["Si", 0.5003, 0.505, 0.0841], ["Si", 0.7495, 0.7525, 0.0851], ["Si", 0.1496, 0.3933, 0.0481], ["Si", 0.3918, 0.1292, 0.0368], ["Si", 0.1328, 0.8973, 0.0447], ["Si", 0.3903, 0.6351, 0.037], ["Si", 0.6337, 0.3917, 0.0404], ["Si", 0.8894, 0.1355, 0.0436], ["Si", 0.6359, 0.8784, 0.0385], ["Si", 0.8772, 0.6333, 0.0424], ["Si", 0.0416, 0.2568, 0.0086], ["Si", 0.2307, 0.0361, 0.9957], ["Si", 0.9971, 0.7793, 0.0068], ["Si", 0.2885, 0.484, 0.9963], ["Si", 0.5, 0.2867, 0.9955], ["Si", 0.7891, 0.9927, 0.0002], ["Si", 0.5363, 0.7393, 0.9905], ["Si", 0.7375, 0.5393, 0.9947], ["O", 0.2494, 0.7861, 0.4686], ["Si", 0.1241, 0.079, 0.6341], ["Si", 0.8618, 0.0524, 0.6134], ["Si", 0.3721, 0.3876, 0.6777], ["N", 0.6225, 0.8389, 0.687], ["O", 0.6345, 0.5773, 0.6868], ["N", 0.2294, 0.9375, 0.8662], ["O", 0.6542, 0.0475, 0.8154], ["Si", 0.7451, 0.4397, 0.8049], ["Si", 0.159, 0.5091, 0.5452], ["O", 0.6115, 0.0958, 0.6686], ["N", 0.7194, 0.6839, 0.486], ["N", 0.3821, 0.454, 0.6223], ["O", 0.1984, 0.2005, 0.4626], ["O", 0.2274, 0.5217, 0.9505], ["La", 0.7432, 0.3319, 0.6528], ["N", 0.2574, 0.6571, 0.6616], ["O", 0.8547, 0.4954, 0.5948], ["N", 0.4235, 0.5034, 0.7116], ["O", 0.8171, 0.9744, 0.655], ["N", 0.5484, 0.8551, 0.7752], ["O", 0.0963, 0.1429, 0.8928], ["O", 0.7317, 0.9574, 0.498], ["N", 0.392, 0.5821, 0.8161], ["Si", 0.6911, 0.0429, 0.5351], ["O", 0.5479, 0.017, 0.5512], ["Si", 0.3249, 0.6355, 0.7091], ["N", 0.4523, 0.3874, 0.8814], ["O", 0.9175, 0.7147, 0.9098], ["La", 0.1295, 0.666, 0.9084], ["N", 0.0618, 0.2775, 0.7384], ["N", 0.6663, 0.4209, 0.751], ["Si", 0.7205, 0.1965, 0.932], ["O", 0.0123, 0.532, 0.5314], ["Si", 0.9721, 0.655, 0.7009], ["O", 0.556, 0.184, 0.7453], ["La", 0.246, 0.3212, 0.9185], ["N", 0.5888, 0.2642, 0.9505], ["O", 0.0241, 0.5283, 0.7214], ["O", 0.0104, 0.9324, 0.9103], ["N", 0.8689, 0.5123, 0.8201], ["O", 0.8291, 0.6937, 0.7103], ["O", 0.8155, 0.4887, 0.9526], ["N", 0.8269, 0.2782, 0.4576], ["O", 0.3271, 0.0787, 0.5385], ["N", 0.8956, 0.1007, 0.8344], ["Si", 0.9219, 0.3997, 0.9326], ["Si", 0.1271, 0.4156, 0.7233], ["O", 0.0084, 0.0148, 0.6057], ["O", 0.3773, 0.8375, 0.5341], ["O", 0.8439, 0.2746, 0.9206], ["Si", 0.8877, 0.8557, 0.9225], ["O", 0.475, 0.3444, 0.7984], ["O", 0.7543, 0.0736, 0.9586], ["O", 0.4575, 0.982, 0.4732], ["N", 0.2127, 0.4142, 0.6769], ["La", 0.8982, 0.8408, 0.518], ["O", 0.5522, 0.5539, 0.5526], ["Si", 0.7068, 0.7066, 0.6806], ["O", 0.4383, 0.9978, 0.7109], ["O", 0.8431, 0.2174, 0.7007], ["O", 0.1305, 0.5609, 0.8291], ["N", 0.2164, 0.4083, 0.7699], ["Si", 0.1469, 0.9979, 0.9066], ["Si", 0.9703, 0.1685, 0.7173], ["O", 0.7439, 0.6918, 0.6313], ["Si", 0.8913, 0.4547, 0.5462], ["Si", 0.6993, 0.9795, 0.6856], ["La", 0.1216, 0.783, 0.6178], ["Si", 0.2511, 0.7666, 0.5189], ["La", 0.4375, 0.9465, 0.9003], ["O", 0.876, 0.8376, 0.4411], ["O", 0.5737, 0.6383, 0.7641], ["N", 0.0472, 0.3228, 0.8301], ["La", 0.1823, 0.9283, 0.723], ["O", 0.9271, 0.733, 0.5816], ["O", 0.06, 0.1086, 0.6796], ["N", 0.7573, 0.4495, 0.5186], ["N", 0.2468, 0.9836, 0.9462], ["O", 0.0842, 0.7214, 0.9723], ["N", 0.586, 0.331, 0.5997], ["La", 0.7089, 0.6566, 0.8946], ["O", 0.0513, 0.7789, 0.7017], ["O", 0.9619, 0.0487, 0.7492], ["O", 0.2486, 0.617, 0.5268], ["N", 0.6554, 0.1741, 0.8835], ["O", 0.7884, 0.9958, 0.5728], ["N", 0.0097, 0.469, 0.8962], ["La", 0.419, 0.1837, 0.5998], ["Si", 0.5983, 0.2952, 0.7746], ["Si", 0.2469, 0.5481, 0.7942], ["O", 0.1998, 0.3726, 0.5367], ["O", 0.1915, 0.1794, 0.6062], ["O", 0.3724, 0.3661, 0.4397], ["Si", 0.6465, 0.5567, 0.5063], ["O", 0.0072, 0.0006, 0.4782], ["O", 0.3931, 0.7686, 0.7155], ["Si", 0.4801, 0.4531, 0.8352], ["O", 0.7525, 0.8738, 0.9048], ["O", 0.5543, 0.7486, 0.8499], ["N", 0.1502, 0.133, 0.8095], ["O", 0.0153, 0.3454, 0.9677], ["Si", 0.79, 0.2949, 0.5068], ["O", 0.6204, 0.1292, 0.4376], ["O", 0.6275, 0.502, 0.8334], ["O", 0.2379, 0.6383, 0.7519], ["O", 0.0565, 0.912, 0.8047], ["O", 0.213, 0.9635, 0.6457], ["O", 0.1531, 0.5434, 0.5963], ["O", 0.2865, 0.9345, 0.782], ["O", 0.1106, 0.6147, 0.4354], ["N", 0.4166, 0.2415, 0.6772], ["Si", 0.001, 0.4694, 0.8427], ["Si", 0.4241, 0.977, 0.5225], ["Si", 0.5709, 0.5282, 0.7307], ["N", 0.722, 0.2802, 0.8077], ["Si", 0.5033, 0.8631, 0.7239], ["O", 0.1355, 0.1554, 0.9876], ["Si", 0.5099, 0.7094, 0.8041], ["O", 0.1359, 0.825, 0.5435], ["O", 0.9691, 0.6187, 0.6504], ["O", 0.8867, 0.8776, 0.9778], ["Si", 0.2416, 0.5218, 0.6369], ["Si", 0.7387, 0.1532, 0.8383], ["O", 0.4741, 0.8121, 0.9516], ["N", 0.6416, 0.6393, 0.9703], ["Si", 0.5125, 0.4586, 0.5902], ["O", 0.5461, 0.5051, 0.4724], ["La", 0.1244, 0.1728, 0.5253], ["Si", 0.5198, 0.2567, 0.9003], ["Si", 0.0344, 0.1748, 0.8466], ["Si", 0.8696, 0.6363, 0.6129], ["Si", 0.9301, 0.9881, 0.7964], ["Si", 0.1333, 0.28, 0.7872], ["O", 0.4047, 0.1609, 0.9028], ["O", 0.7034, 0.1898, 0.5285], ["O", 0.8452, 0.1958, 0.6151], ["O", 0.8168, 0.8898, 0.7937], ["Si", 0.193, 0.9793, 0.8175], ["N", 0.3707, 0.3597, 0.9797], ["O", 0.9195, 0.3074, 0.5378], ["Si", 0.6792, 0.941, 0.7816], ["Si", 0.4976, 0.1356, 0.7023], ["O", 0.7117, 0.0034, 0.7354]]}, "structure_after_r2scan": {"lattice_angstrom": [[10.88, 0.0, 0.0], [0.0, 10.88, 0.0], [0.0, 0.0, 31.852]], "sites_fractional": [["Si", 0.9672, 0.9622, 0.4308], ["Si", 0.2712, 0.2671, 0.4246], ["Si", 0.0233, 0.5214, 0.4102], ["Si", 0.2187, 0.7202, 0.4235], ["Si", 0.5149, 0.0229, 0.4293], ["Si", 0.733, 0.216, 0.4239], ["Si", 0.4817, 0.4649, 0.4289], ["Si", 0.7514, 0.743, 0.4365], ["Si", 0.1279, 0.3631, 0.3804], ["Si", 0.3743, 0.1208, 0.3841], ["Si", 0.1169, 0.8717, 0.3855], ["Si", 0.3763, 0.6166, 0.3877], ["Si", 0.6232, 0.3645, 0.3848], ["Si", 0.8695, 0.1047, 0.3843], ["Si", 0.6197, 0.8658, 0.3915], ["Si", 0.8542, 0.6208, 0.3845], ["Si", 0.9922, 0.2391, 0.3419], ["Si", 0.2456, 0.9966, 0.3425], ["Si", 0.9939, 0.7461, 0.342], ["Si", 0.2514, 0.5011, 0.3408], ["Si", 0.4971, 0.2464, 0.3408], ["Si", 0.742, 0.9867, 0.3421], ["Si", 0.4978, 0.7474, 0.3442], ["Si", 0.7417, 0.4916, 0.341], ["Si", 0.125, 0.125, 0.2989], ["Si", 0.375, 0.375, 0.2989], ["Si", 0.125, 0.625, 0.2989], ["Si", 0.375, 0.875, 0.2989], ["Si", 0.625, 0.125, 0.2989], ["Si", 0.875, 0.375, 0.2989], ["Si", 0.625, 0.625, 0.2989], ["Si", 0.875, 0.875, 0.2989], ["Si", 0.0, 0.0, 0.2562], ["Si", 0.25, 0.25, 0.2562], ["Si", 0.0, 0.5, 0.2562], ["Si", 0.25, 0.75, 0.2562], ["Si", 0.5, 0.0, 0.2562], ["Si", 0.75, 0.25, 0.2562], ["Si", 0.5, 0.5, 0.2562], ["Si", 0.75, 0.75, 0.2562], ["Si", 0.125, 0.375, 0.2135], ["Si", 0.375, 0.125, 0.2135], ["Si", 0.125, 0.875, 0.2135], ["Si", 0.375, 0.625, 0.2135], ["Si", 0.625, 0.375, 0.2135], ["Si", 0.875, 0.125, 0.2135], ["Si", 0.625, 0.875, 0.2135], ["Si", 0.875, 0.625, 0.2135], ["Si", 0.0, 0.25, 0.1708], ["Si", 0.25, 0.0, 0.1708], ["Si", 0.0, 0.75, 0.1708], ["Si", 0.25, 0.5, 0.1708], ["Si", 0.5, 0.25, 0.1708], ["Si", 0.75, 0.0, 0.1708], ["Si", 0.5, 0.75, 0.1708], ["Si", 0.75, 0.5, 0.1708], ["Si", 0.125, 0.125, 0.1281], ["Si", 0.375, 0.375, 0.1281], ["Si", 0.125, 0.625, 0.1281], ["Si", 0.375, 0.875, 0.1281], ["Si", 0.625, 0.125, 0.1281], ["Si", 0.875, 0.375, 0.1281], ["Si", 0.625, 0.625, 0.1281], ["Si", 0.875, 0.875, 0.1281], ["Si", 0.9985, 0.006, 0.0884], ["Si", 0.2583, 0.2466, 0.0848], ["Si", 0.9991, 0.5038, 0.0862], ["Si", 0.2507, 0.7522, 0.0829], ["Si", 0.5006, 0.0004, 0.0829], ["Si", 0.7469, 0.2542, 0.0844], ["Si", 0.4974, 0.5064, 0.0841], ["Si", 0.7469, 0.7537, 0.0853], ["Si", 0.1426, 0.3928, 0.0474], ["Si", 0.3857, 0.127, 0.0368], ["Si", 0.1272, 0.8955, 0.0452], ["Si", 0.3812, 0.6351, 0.0369], ["Si", 0.6278, 0.3867, 0.0414], ["Si", 0.885, 0.1343, 0.0442], ["Si", 0.6284, 0.8783, 0.0389], ["Si", 0.8734, 0.63, 0.0438], ["Si", 0.0357, 0.2534, 0.0085], ["Si", 0.2233, 0.0317, 0.9964], ["Si", 0.99, 0.7771, 0.0083], ["Si", 0.279, 0.4828, 0.9964], ["Si", 0.4907, 0.2845, 0.9966], ["Si", 0.7818, 0.992, 0.0021], ["Si", 0.5302, 0.7358, 0.9924], ["Si", 0.7344, 0.5319, 0.9983], ["O", 0.2541, 0.7785, 0.4688], ["Si", 0.1028, 0.0704, 0.6333], ["Si", 0.845, 0.0403, 0.6149], ["Si", 0.366, 0.3829, 0.6771], ["N", 0.6139, 0.8299, 0.6887], ["O", 0.6231, 0.5706, 0.6876], ["N", 0.2159, 0.9262, 0.867], ["O", 0.6382, 0.0385, 0.8172], ["Si", 0.7331, 0.4292, 0.8043], ["Si", 0.1633, 0.4985, 0.5467], ["O", 0.6057, 0.087, 0.6694], ["N", 0.7226, 0.6846, 0.4859], ["N", 0.3755, 0.4568, 0.6226], ["O", 0.1919, 0.2091, 0.4619], ["O", 0.2166, 0.519, 0.9504], ["La", 0.7203, 0.3165, 0.6532], ["N", 0.2432, 0.6521, 0.6629], ["O", 0.8565, 0.4913, 0.5955], ["N", 0.4126, 0.4968, 0.7125], ["O", 0.8088, 0.9629, 0.6577], ["N", 0.5331, 0.8482, 0.7759], ["O", 0.0822, 0.131, 0.8938], ["O", 0.7199, 0.9609, 0.4995], ["N", 0.3817, 0.5734, 0.8163], ["Si", 0.6748, 0.0434, 0.537], ["O", 0.5301, 0.0222, 0.5511], ["Si", 0.3135, 0.6295, 0.7096], ["N", 0.4413, 0.3832, 0.8828], ["O", 0.8919, 0.7054, 0.9145], ["La", 0.1058, 0.6592, 0.9085], ["N", 0.0542, 0.2658, 0.7385], ["N", 0.6507, 0.4125, 0.7518], ["Si", 0.7085, 0.1918, 0.9326], ["O", 0.0184, 0.5142, 0.5307], ["Si", 0.9648, 0.6476, 0.7021], ["O", 0.5345, 0.1797, 0.7443], ["La", 0.2335, 0.3147, 0.9201], ["N", 0.5781, 0.2593, 0.9515], ["O", 0.0155, 0.517, 0.7204], ["O", 0.999, 0.9172, 0.9112], ["N", 0.8624, 0.4965, 0.816], ["O", 0.8201, 0.681, 0.7111], ["O", 0.8077, 0.4792, 0.9558], ["N", 0.8252, 0.2621, 0.462], ["O", 0.3067, 0.0749, 0.5364], ["N", 0.8822, 0.0931, 0.8348], ["Si", 0.9097, 0.3933, 0.9325], ["Si", 0.119, 0.4046, 0.7231], ["O", 0.9901, 0.0006, 0.6053], ["O", 0.3688, 0.8363, 0.5357], ["O", 0.8309, 0.2704, 0.9195], ["Si", 0.8719, 0.8492, 0.9248], ["O", 0.4618, 0.335, 0.8003], ["O", 0.7483, 0.0735, 0.9605], ["O", 0.4481, 0.9807, 0.4734], ["N", 0.2061, 0.4063, 0.6767], ["La", 0.884, 0.8422, 0.5187], ["O", 0.5541, 0.563, 0.5533], ["Si", 0.6982, 0.6977, 0.6814], ["O", 0.4271, 0.991, 0.7098], ["O", 0.8284, 0.215, 0.7035], ["O", 0.1206, 0.5504, 0.8292], ["N", 0.2057, 0.398, 0.7703], ["Si", 0.1341, 0.9869, 0.9076], ["Si", 0.9559, 0.1614, 0.7177], ["O", 0.7367, 0.6824, 0.6322], ["Si", 0.891, 0.4497, 0.5468], ["Si", 0.6891, 0.9705, 0.6874], ["La", 0.1166, 0.7775, 0.6153], ["Si", 0.2479, 0.7592, 0.5188], ["La", 0.4241, 0.9416, 0.9008], ["O", 0.8747, 0.839, 0.4419], ["O", 0.5634, 0.6314, 0.7652], ["N", 0.0423, 0.3127, 0.8317], ["La", 0.1663, 0.9261, 0.723], ["O", 0.9181, 0.7277, 0.5809], ["O", 0.0401, 0.1014, 0.6788], ["N", 0.7564, 0.4492, 0.5196], ["N", 0.2356, 0.9756, 0.9471], ["O", 0.0742, 0.719, 0.9729], ["N", 0.5735, 0.3359, 0.5979], ["La", 0.6758, 0.6605, 0.9016], ["O", 0.0423, 0.7711, 0.7071], ["O", 0.9484, 0.0408, 0.7497], ["O", 0.2504, 0.6098, 0.5287], ["N", 0.6427, 0.167, 0.8845], ["O", 0.7643, 0.9876, 0.5758], ["N", 0.9934, 0.464, 0.8955], ["La", 0.3778, 0.2164, 0.5906], ["Si", 0.5823, 0.2864, 0.7747], ["Si", 0.237, 0.538, 0.7945], ["O", 0.2163, 0.3623, 0.5433], ["O", 0.1632, 0.1734, 0.6049], ["O", 0.3726, 0.3674, 0.442], ["Si", 0.648, 0.5589, 0.5063], ["O", 0.0036, 0.9994, 0.4792], ["O", 0.3824, 0.7613, 0.7162], ["Si", 0.471, 0.4459, 0.8361], ["O", 0.7364, 0.8738, 0.9085], ["O", 0.5358, 0.7445, 0.8506], ["N", 0.1383, 0.1217, 0.8102], ["O", 0.0074, 0.3363, 0.9661], ["Si", 0.7821, 0.2908, 0.5097], ["O", 0.6137, 0.1313, 0.44], ["O", 0.6188, 0.4938, 0.8345], ["O", 0.2278, 0.6284, 0.7525], ["O", 0.0405, 0.9031, 0.8061], ["O", 0.1949, 0.9582, 0.6457], ["O", 0.1448, 0.5384, 0.597], ["O", 0.2709, 0.9216, 0.7822], ["O", 0.1119, 0.6144, 0.436], ["N", 0.4127, 0.2373, 0.6731], ["Si", 0.9893, 0.4591, 0.8418], ["Si", 0.4103, 0.9765, 0.5224], ["Si", 0.5592, 0.5221, 0.7315], ["N", 0.7062, 0.2697, 0.8075], ["Si", 0.4913, 0.8569, 0.724], ["O", 0.1331, 0.1543, 0.9881], ["Si", 0.4959, 0.7031, 0.8043], ["O", 0.1279, 0.8134, 0.542], ["O", 0.9653, 0.623, 0.6508], ["O", 0.8771, 0.8755, 0.9799], ["Si", 0.2322, 0.5182, 0.6378], ["Si", 0.7243, 0.1452, 0.8388], ["O", 0.4808, 0.796, 0.9481], ["N", 0.6351, 0.6311, 0.976], ["Si", 0.5081, 0.4681, 0.5899], ["O", 0.5456, 0.5067, 0.4733], ["La", 0.1046, 0.1665, 0.5206], ["Si", 0.5083, 0.2519, 0.9013], ["Si", 0.023, 0.1646, 0.8472], ["Si", 0.8642, 0.632, 0.6133], ["Si", 0.9154, 0.9802, 0.7968], ["Si", 0.1235, 0.2691, 0.7876], ["O", 0.3922, 0.1572, 0.9047], ["O", 0.6926, 0.1905, 0.5328], ["O", 0.8331, 0.1839, 0.6179], ["O", 0.8015, 0.8823, 0.7945], ["Si", 0.1788, 0.967, 0.8181], ["N", 0.3619, 0.3585, 0.9807], ["O", 0.9117, 0.3004, 0.5411], ["Si", 0.6635, 0.9336, 0.7828], ["Si", 0.4868, 0.1285, 0.6998], ["O", 0.696, 0.9984, 0.7371]]}, "definitions": "The barrier for holes is the channel's valence edge less the insulator's, and that for electrons is the insulator's conduction edge less the channel's. By our own rule, the glass's valence edge passes over one filled level for every 20 anions, which in oxides usually puts it 0.2 to 0.7 eV under the highest, and with nitrogen can put it further. Its conduction edge passes over up to as many empty levels that are spread over fewer than ten atoms.", "run_times": ["r²SCAN and HSE06 on the channel's crystal in our DFT code (8 atoms): 26 s on 16 vCPUs (Intel Xeon).", "melt, quench and vibrations of the glass with PET-MAD, 6 runs (114 atoms): 2,198 to 2,307 s each on 4 vCPUs (AMD EPYC).", "r²SCAN relaxation of the glass in our DFT code, 6 runs (114 atoms): 199 to 964 s each on 16 vCPUs (AMD EPYC, Intel Xeon).", "levels of the glass in our DFT code, once with HSE06 and twice with dielectric-dependent PBE0, 6 runs (114 atoms): 216 to 518 s each on 16 vCPUs (AMD EPYC, Intel Xeon).", "melt and quench of the insulator on the channel with PET-MAD, 10 runs (232 atoms): 568 to 1,410 s each on 16 vCPUs (AMD EPYC, Intel Xeon).", "r²SCAN relaxation of the stack in our DFT code, 10 runs (232 atoms): 103 to 299 s each on 16 vCPUs (AMD EPYC, Intel Xeon)."]}